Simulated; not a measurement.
{"formula": "ZnAlBS4", "space_group": "I-4", "property": "Seebeck coefficient against doping and temperature", "of": {"carriers": "holes"}, "method": {"name": "Boltzmann equation at a constant relaxation time, on HSE06's bands with spin–orbit coupling, as our own script fitted them to its levels and r²SCAN's", "program": "The DFT code and BoltzTraP2 26.3.1", "known_error": "In our only tests with gaps over 1 eV in r²SCAN, on three oxides and TiCoSb, whose gaps reach 2.2 eV, it fell short of all 14 measured coefficients, typically by a third."}, "notes": ["BoltzTraP2 interpolated the bands from 397 k-points that symmetry leaves distinct, and misses further points near the edges by about 1 meV.", "Each mass is that of one parabolic band with as many holes and the same conductivity or Seebeck coefficient.", "The values without an axis are for grains of all orientations side by side.", "While one sign of carrier conducts, the coefficient depends on how the relaxation time changes with energy, and not on its length. The second set of values has scattering in proportion to the density of states, which in doped crystals missed measurements by more, nearly always falling short, and sometimes had the wrong sign.", "Doping only moves the Fermi level in the static crystal's bands, which is crude at 10²¹ per cm³. Phonon drag and polarons are left out, and whether the crystal can be so doped or so heated isn't calculated.", "The remaining notes are on the crystal's structure and ground state.", "The gap in r²SCAN is typically 20 to 30% too narrow, by our tests."], "caution": "Some of these results are doubtful; see the notes after them.", "structure": {"cell": {"a": 5.352, "c": 9.155}, "sites": [["Zn", "2a", 0, 0, 0], ["Al", "2b", 0, 0, 0.5], ["B", "2c", 0, 0.5, 0.25], ["S", "8g", 0.213, 0.2765, 0.36]], "relaxed_in": "r²SCAN", "starting_structure": "a calculated one, made by putting other elements into a structure from the Materials Project or the Crystallography Open Database and relaxing it with the learned potential PET-OMat"}, "values": {"net_doping_per_cm3": [1e+18, 1e+19, 1e+20, 1e+21], "seebeck_coefficient_microvolt_per_K": {"300 K": [672, 474, 282, 126], "600 K": [780, 582, 385, 198], "900 K": [823, 624, 426, 231]}, "seebeck_coefficient_with_scattering_by_density_of_states_microvolt_per_K": {"300 K": [585, 388, 198, 49], "600 K": [703, 505, 310, 137], "900 K": [778, 579, 383, 199]}, "seebeck_coefficient_by_axis_microvolt_per_K": {"a": {"300 K": [674, 476, 284, 130], "600 K": [782, 584, 387, 200], "900 K": [824, 626, 428, 232]}, "c": {"300 K": [666, 469, 276, 118], "600 K": [774, 575, 378, 193], "900 K": [819, 621, 423, 228]}}, "conductivity_over_relaxation_time_1e18_per_ohm_m_s": {"300 K": [0.02, 0.2, 2.0, 17], "600 K": [0.015, 0.15, 1.4, 13], "900 K": [0.012, 0.12, 1.1, 11]}, "conductivity_over_relaxation_time_by_axis_1e18_per_ohm_m_s": {"a": {"300 K": [0.022, 0.22, 2.2, 19], "600 K": [0.016, 0.16, 1.6, 15], "900 K": [0.013, 0.13, 1.3, 12]}, "c": {"300 K": [0.016, 0.16, 1.6, 13], "600 K": [0.011, 0.11, 1.1, 9.7], "900 K": [0.0086, 0.085, 0.85, 7.9]}}, "fermi_level_below_the_valence_band_top_eV": {"300 K": [-0.13, -0.07, -0.01, 0.08], "600 K": [-0.34, -0.22, -0.1, 0.03], "900 K": [-0.57, -0.39, -0.21, -0.02]}, "conductivity_mass_in_electron_masses": {"300 K": [1.4, 1.4, 1.4, 1.7], "600 K": [1.9, 1.9, 2.0, 2.2], "900 K": [2.4, 2.4, 2.5, 2.6]}, "seebeck_mass_in_electron_masses": {"300 K": [4.0, 4.0, 4.1, 4.8], "600 K": [4.6, 4.6, 4.6, 4.7], "900 K": [4.3, 4.3, 4.3, 4.2]}, "highest_power_factor_over_relaxation_time_1e10_W_per_m_K2_s": {"300 K": 27, "600 K": 51, "900 K": 58}, "doping_at_that_power_factor_per_cm3": {"300 K": 1e+21, "600 K": 1e+21, "900 K": 1e+21}, "seebeck_coefficient_at_that_power_factor_microvolt_per_K": {"300 K": 126, "600 K": 198, "900 K": 231}, "gap_of_these_bands_eV": 4.08}, "ground_state": {"method": "r²SCAN", "program": "dft", "energy_above_hull_meV_per_atom": 28, "magnetic_order": "none"}, "notes_on_the_results": {"notes": ["The bands are r²SCAN's, corrected by a fit to HSE06's own levels at 62 k-points. Near the edges the fit misses a point that is left out of it by about 3 meV, on average.", "The bands have a gap of 4.08 eV, against a gap of 3.45 eV in r²SCAN with spin–orbit coupling.", "Within 0.3 eV of their top, the valence bands have maxima at a point near k = (0.55, 0.05, 0) (4 valleys), at Γ (one valley, 0.03 eV lower), at the zone-boundary point k = (0.5, 0.5, 0) (2 valleys, 0.07 eV lower) and at Γ (one valley, 0.26 eV lower). Here k is in the reciprocal axes of the conventional cell. Valleys with a barrier of under 15 meV between them count as one.", "The highest power factor is sought among the dopings of 10¹⁷ to 10²¹ per cm³ that give the coefficient the carriers' own sign, and leave the Fermi level within 0.5 eV of the gap. At 300, 600 and 900 K it is still rising at one of those limits."]}, "run_times": {"this_property": ["r²SCAN+SOC single point with band energies, 4 runs (7 atoms, 75 k-points): from 8 s (bands at 48 k-points) to 35 s (bands at 261 k-points) on 16 vCPUs (Intel Xeon), summing to 68 s.", "r²SCAN+SOC single point with band energies, 2 runs (7 atoms, 75 k-points, bands at 14 k-points): 18 to 20 s each on 4 vCPUs (Intel Xeon).", "Gaussian-process model of a hybrid's correction to the bands, 3 runs: 2 to 4 s each on 4 vCPUs (Intel Xeon), summing to 10 s.", "HSE06+SOC single point with band energies, 2 runs (7 atoms, 4×4×4 k-mesh, light settings): 56 s (bands at 28 k-points) and 80 s (bands at 20 k-points) on 16 vCPUs (Intel Xeon).", "BoltzTraP2, band interpolation and Boltzmann transport (7 atoms, 16 bands, 397 irreducible k-points): 8 s on 4 vCPUs (Intel Xeon).", "BoltzTraP2, band interpolation and search for valleys (7 atoms, 16 bands, 397 irreducible k-points): 4 s on 4 vCPUs (Intel Xeon).", "Together these used 58 vCPU-minutes."]}}